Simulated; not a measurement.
{"formula": "LiAsO3", "space_group": "R-3", "property": "band gap", "method": {"name": "HSE06, without phonons or spin–orbit coupling, but for the values that name the coupling", "program": "dft"}, "notes": ["HSE06's band edges were sought on its k-mesh, at points where the ground state's bands lie at or near their edges, and where its own levels pointed to a narrower gap. So a place that symmetry doesn't fix is usually taken from those bands, and is only rough.", "Coordinates of k are in the reciprocal axes of the conventional cell."], "caution": "The crystal's structure or ground state is in some doubt; see the notes after the results.", "values": {"band_gap_eV": 5.85, "gap_type": "indirect", "valence_top_at": "near k = (0.22, 0.11, 0.11)", "conduction_bottom_at": "Γ", "least_direct_gap_eV": 6.06, "least_direct_gap_at": "near k = (0.04, 0, 0)", "band_gap_with_spin_orbit_eV": 5.85}, "structure": {"cell": {"a": 4.814, "c": 14.187}, "sites": [["Li", "6c", 0, 0, 0.134], ["As", "6c", 0, 0, 0.3387], ["O", "18f", 0.0079, 0.3762, 0.9274]], "relaxed_in": "r²SCAN", "starting_structure": "a measured one from the Crystallography Open Database"}, "ground_state": {"method": "r²SCAN", "program": "dft", "energy_above_hull_meV_per_atom": 0, "band_gap_eV": 4.6, "magnetic_order": "none"}, "notes_on_the_results": {"notes": ["Spin–orbit coupling doesn't change the gap in r²SCAN on this structure, and so is taken not to change HSE06's.", "The remaining notes are on the crystal's structure and ground state.", "Learned potentials relaxed some other structures of this formula and put them higher, and DFT didn't calculate them, so one may still be lower."], "on_the_method": {"known_error": "In our tests on crystals other than halides to which it gave 4 to 6 eV, HSE06 missed 14 measured band gaps by 0.4 eV on average, nearly always too narrow, and 28 edges of absorption by as much, either way."}}, "run_times": {"this_property": ["HSE06 single point with band energies (10 atoms, 4×4×4 k-mesh, bands at 2 k-points): 11 s on 16 vCPUs (AMD EPYC).", "r²SCAN+SOC single point with band energies (10 atoms, 100 k-points, with a search for the band edges over many further k-points): 7 s on 16 vCPUs (AMD EPYC).", "Together these used 4.8 vCPU-minutes.", "Of these, the runs added for a study of the band edges with spin–orbit coupling (methods run: r²SCAN+SOC) used 1.9 vCPU-minutes.", "A calculation may also rest on runs that weren't added for it."]}}